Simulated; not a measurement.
{"material": "amorphous SiO₂/largely crystalline HfO₂ with an oxide layer of Yb", "family": "dipole layers between amorphous silica and largely crystalline hafnia", "design": {"dopant": "Yb", "codopant": null, "share": 50}, "added_cations_1e14_per_cm2": {"Yb": 7.26}, "method": "Learned potentials made this structure. NEP89 quenched the two films, and PET-MAD relaxed them, and then, with every mass set to 25 u, melted the middle of the stack at 5000 K, held it at 3200 K for 4.5 ps, cooled it to 1400 K in 9 ps and then to 100 K, and relaxed it. r²SCAN in VASP at 420 eV (PAW, Γ point, dipole correction) then relaxed it for up to 12 steps, towards 0.12 eV/Å. Atoms tagged 0 stayed where the potentials put them, and those tagged 2 moved as one body. A threshold shift is the vacuum step of a blank, which is the same stack with a layer of HfO₂, less this stack's. The learned potential is poor for open 4f shells, so it melted Lu in place of Yb, and only the DFT relaxation tells the two apart. There Yb is trivalent, with its 4f electrons held in the core, so their levels are left out of the gap. Our DFT code has no PAW file of Eu, Gd or Yb with 4f in the core, so VASP calculated these cells. The undoped ones are our DFT code's.", "check_against_measurements": "This method missed its check: for six elements, differences between mean shifts were 0.32 V off, where 0.25 was allowed and predicting no change gives 0.44. That supports a large change's direction, and not its size. The other quantities are unchecked. No measured shift was compared for Yb.", "limits": "There is no silicon channel, gate metal or fixed charge, and the layer was put at the interface by hand. The potentials have no explicit long-range electrostatics. PET-MAD's energies favour large dipoles more than r²SCAN's do, so it probably exaggerates differences between layers. The slab's free faces can set its gap. The melt's height is fixed by an assumed volume for each oxide, which the added thickness mostly repeats.", "note": "This is one small glass. Its step scatters from glass to glass by 0.6 to 1.2 V, depending on the layer, so only the mean of many is a prediction. A state's shares are of its weight inside VASP's PAW spheres, and another division would give other shares.", "zero_of_the_shifts": "The blank only adds HfO₂ to HfO₂, which should shift nothing, yet its vacuum step lies 0.26 ± 0.05 V from that of the stack with no layer, for an unknown cause. So the zero of these shifts is unsure by about that much, and those from the blank were mostly more negative than the measured ones.", "threshold_shift_of_all_cells_V": {"mean": -0.272, "standard_error": 0.088, "cells": 127, "mean_from_the_stack_with_no_layer": -0.004}, "r2SCAN": {"vacuum_step_hafnia_less_silica_eV": -1.372, "slab_gap_eV": 4.404, "highest_filled_state_shares": {"O": 0.88, "Si": 0.0, "Hf": 0.02, "Yb": 0.1}, "lowest_empty_state_shares": {"O": 0.14, "Si": 0.0, "Hf": 0.86, "Yb": 0.0}, "threshold_shift_V": -0.272, "largest_force_left_eV_per_angstrom": 0.358, "dopants": {"Yb": {"effective_coordination_number": 5.08, "oxygen_bond_angstrom": 2.182, "share_of_its_oxygens_on_Si": 0.52, "share_of_its_oxygens_on_Hf": 0.45}}, "Si_O_Si_bridges": 41, "oxygens_on_one_Si": 14, "O_O_bonds": 0}, "structure_from_the_learned_potentials": {"cell_angstrom": [10.5, 10.5, 29.0], "elements": "O O O O O O Si Si Si O O O Si O Si Si Si Si O O O O O Si O O O Si O O Si O O O Si O O O Si O O Si O O O O O Si Si O Si O O O O O Si O O Si O Si O Si Si Si O O Si O O O O Hf Hf O Hf Hf O O Hf O O O Hf O O O O O O O Hf O Hf O O O O O Hf Hf O O O Hf Hf Hf O Hf O Hf O O O Hf O Hf O O O O O Hf O O O O O Hf O O Hf O Hf O O O Hf O O Hf Hf O Yb O O O O O Yb O Yb O Yb Yb O Yb Yb Yb O O O O", "tags": "11001100000011010001100001110101101101101100000100001011100001010101011112222112122221212122212121222122211211112112121221211112221211111111221211111111111111111111", "positions_angstrom": [[0.169, 5.939, 12.474], [3.444, 5.711, 10.777], [2.245, 6.961, 5.899], [9.739, 0.756, 5.112], [0.331, 1.412, 10.844], [6.336, 10.125, 10.534], [4.377, 3.445, 6.68], [8.325, 4.834, 6.461], [2.793, 5.748, 6.828], [3.972, 4.904, 6.048], [1.731, 2.239, 8.751], [9.006, 8.667, 5.44], [3.72, 1.388, 11.562], [5.173, 7.009, 12.279], [6.05, 4.673, 8.689], [7.479, 0.376, 11.47], [5.438, 9.182, 6.517], [8.047, 7.608, 6.237], [8.058, 1.578, 6.883], [2.676, 2.536, 11.16], [4.011, 8.159, 10.006], [2.16, 9.079, 7.65], [0.265, 2.458, 6.689], [9.608, 6.411, 8.472], [4.755, 3.789, 8.241], [6.973, 3.973, 9.818], [2.754, 7.628, 12.498], [10.449, 10.334, 11.024], [3.973, 8.956, 5.842], [8.892, 4.208, 11.702], [6.451, 1.424, 6.761], [7.555, 1.965, 11.303], [3.664, 3.431, 15.253], [10.213, 9.863, 7.32], [10.146, 5.098, 11.18], [0.68, 4.051, 10.488], [1.187, 9.284, 5.242], [5.599, 6.089, 9.294], [6.285, 10.143, 14.356], [9.506, 5.06, 7.574], [9.533, 6.093, 10.046], [3.17, 4.986, 15.111], [5.422, 9.258, 8.16], [1.712, 4.614, 7.299], [3.032, 2.526, 6.567], [6.487, 8.022, 6.11], [5.645, 2.652, 6.049], [4.084, 6.65, 9.556], [9.346, 2.083, 6.023], [3.34, 6.514, 8.14], [2.411, 8.58, 6.114], [6.914, 4.845, 7.308], [4.913, 1.968, 12.424], [8.411, 7.38, 7.846], [0.585, 9.5, 9.779], [8.832, 10.238, 10.923], [1.318, 2.569, 10.296], [0.404, 7.352, 8.243], [8.251, 6.157, 5.524], [1.647, 2.975, 7.322], [6.047, 0.08, 5.957], [3.68, 6.316, 12.273], [5.942, 1.275, 8.294], [7.45, 3.565, 11.304], [10.173, 9.781, 5.699], [5.408, 0.031, 9.21], [8.738, 3.546, 5.539], [4.123, 0.519, 10.145], [0.667, 8.96, 8.264], [6.542, 4.176, 12.496], [3.065, 0.189, 12.482], [5.469, 0.888, 15.09], [10.089, 3.738, 17.891], [2.102, 4.382, 22.355], [9.099, 4.376, 22.361], [0.35, 0.24, 22.064], [0.356, 6.965, 23.456], [7.356, 8.242, 19.662], [5.642, 9.259, 20.222], [7.353, 5.491, 22.076], [9.487, 0.045, 18.487], [7.353, 0.242, 22.07], [5.605, 5.822, 23.888], [0.335, 2.962, 21.872], [3.852, 1.712, 23.456], [2.324, 6.865, 19.874], [2.1, 0.572, 23.873], [10.422, 7.56, 15.468], [5.599, 3.01, 23.841], [2.203, 9.454, 20.221], [2.11, 8.265, 23.82], [3.869, 8.214, 21.868], [0.347, 1.714, 23.455], [1.981, 3.874, 20.118], [3.86, 6.967, 23.456], [1.592, 5.446, 15.174], [9.106, 8.263, 23.833], [4.445, 3.712, 17.892], [2.106, 5.826, 23.879], [2.094, 3.012, 23.822], [5.606, 9.627, 22.352], [0.602, 7.837, 19.743], [9.102, 0.567, 23.881], [3.855, 0.242, 22.062], [5.61, 8.264, 23.831], [7.294, 2.901, 19.76], [4.972, 1.914, 17.125], [5.605, 4.376, 22.364], [0.816, 1.22, 18.775], [2.4, 10.468, 18.398], [3.713, 6.008, 16.296], [8.452, 2.884, 16.648], [5.597, 0.567, 23.879], [2.179, 8.798, 15.069], [6.338, 1.643, 18.565], [7.35, 1.713, 23.463], [9.097, 4.221, 20.237], [9.101, 9.626, 22.354], [9.01, 1.024, 16.823], [9.108, 5.82, 23.885], [3.86, 2.963, 21.875], [0.353, 6.528, 18.106], [3.857, 5.489, 22.071], [8.527, 7.977, 16.023], [9.009, 6.953, 19.888], [5.613, 4.012, 20.294], [7.509, 4.149, 18.164], [9.093, 3.01, 23.839], [7.348, 2.96, 21.878], [2.104, 9.631, 22.348], [9.054, 9.508, 20.236], [0.352, 5.488, 22.07], [4.018, 7.945, 19.702], [8.954, 1.694, 19.646], [0.176, 2.91, 19.66], [7.942, 6.405, 17.101], [0.592, 9.219, 18.152], [3.326, 8.654, 17.951], [3.82, 3.218, 19.75], [5.713, 6.966, 18.973], [0.35, 8.213, 21.87], [7.358, 6.967, 23.463], [9.154, 5.52, 18.506], [7.359, 8.212, 21.873], [1.898, 7.321, 16.634], [7.263, 9.301, 15.29], [8.346, 6.825, 14.313], [9.097, 3.728, 15.067], [8.162, 8.989, 17.91], [6.479, 2.888, 16.119], [5.754, 5.388, 17.164], [3.699, 1.392, 19.112], [10.056, 5.442, 14.495], [0.339, 9.697, 12.432], [3.373, 10.427, 14.661], [4.364, 9.042, 11.788], [3.298, 0.719, 16.676], [0.955, 8.076, 13.467], [6.655, 6.083, 13.412], [5.488, 3.152, 14.14], [3.606, 5.252, 13.498], [5.93, 5.208, 15.052], [7.132, 0.047, 13.014], [5.009, 9.246, 13.904]]}, "structure_after_r2SCAN": {"cell_angstrom": [10.5, 10.5, 29.0], "elements": "O O O O O O Si Si Si O O O Si O Si Si Si Si O O O O O Si O O O Si O O Si O O O Si O O O Si O O Si O O O O O Si Si O Si O O O O O Si O O Si O Si O Si Si Si O O Si O O O O Hf Hf O Hf Hf O O Hf O O O Hf O O O O O O O Hf O Hf O O O O O Hf Hf O O O Hf Hf Hf O Hf O Hf O O O Hf O Hf O O O O O Hf O O O O O Hf O O Hf O Hf O O O Hf O O Hf Hf O Yb O O O O O Yb O Yb O Yb Yb O Yb Yb Yb O O O O", "tags": "11001100000011010001100001110101101101101100000100001011100001010101011112222112122221212122212121222122211211112112121221211112221211111111221211111111111111111111", "positions_angstrom": [[0.252, 5.846, 12.419], [3.429, 5.628, 10.704], [2.245, 6.961, 5.899], [9.739, 0.756, 5.112], [0.32, 1.363, 10.845], [6.355, 10.103, 10.484], [4.377, 3.445, 6.68], [8.325, 4.834, 6.461], [2.793, 5.748, 6.828], [3.972, 4.904, 6.048], [1.731, 2.239, 8.751], [9.006, 8.667, 5.44], [3.765, 1.299, 11.522], [5.229, 6.887, 12.097], [6.05, 4.673, 8.689], [7.509, 0.302, 11.431], [5.438, 9.182, 6.517], [8.047, 7.608, 6.237], [8.058, 1.578, 6.883], [2.67, 2.429, 11.196], [3.988, 8.127, 9.966], [2.16, 9.079, 7.65], [0.265, 2.458, 6.689], [9.608, 6.411, 8.472], [4.755, 3.789, 8.241], [6.975, 3.927, 9.798], [2.819, 7.539, 12.447], [10.478, 10.277, 11.041], [3.973, 8.956, 5.842], [8.931, 4.152, 11.662], [6.451, 1.424, 6.761], [7.648, 1.89, 11.28], [3.736, 3.165, 15.002], [10.213, 9.863, 7.32], [10.18, 5.041, 11.128], [0.708, 3.995, 10.451], [1.187, 9.284, 5.242], [5.613, 6.091, 9.282], [6.354, 9.842, 14.278], [9.506, 5.06, 7.574], [9.551, 6.069, 10.039], [3.252, 4.72, 14.981], [5.422, 9.258, 8.16], [1.712, 4.614, 7.299], [3.032, 2.526, 6.567], [6.487, 8.022, 6.11], [5.645, 2.652, 6.049], [4.087, 6.616, 9.538], [9.346, 2.083, 6.023], [3.34, 6.514, 8.14], [2.411, 8.58, 6.114], [6.914, 4.845, 7.308], [5.037, 1.865, 12.265], [8.411, 7.38, 7.846], [0.607, 9.481, 9.777], [8.863, 10.124, 10.935], [1.331, 2.504, 10.302], [0.404, 7.352, 8.243], [8.251, 6.157, 5.524], [1.647, 2.975, 7.322], [6.047, 0.08, 5.957], [3.728, 6.223, 12.192], [5.942, 1.275, 8.294], [7.491, 3.49, 11.263], [10.173, 9.781, 5.699], [5.407, 0.026, 9.187], [8.738, 3.546, 5.539], [4.108, 0.468, 10.088], [0.667, 8.96, 8.264], [6.581, 4.058, 12.466], [3.194, 0.081, 12.471], [5.512, 0.554, 15.012], [10.245, 3.347, 17.685], [2.266, 3.938, 22.114], [9.263, 3.932, 22.121], [0.514, -0.204, 21.823], [0.519, 6.521, 23.216], [7.494, 7.82, 19.446], [5.804, 8.849, 20.005], [7.517, 5.047, 21.836], [9.654, -0.334, 18.282], [7.517, -0.202, 21.83], [5.768, 5.377, 23.647], [0.498, 2.518, 21.632], [4.015, 1.268, 23.216], [2.449, 6.523, 19.569], [2.264, 0.128, 23.633], [10.492, 7.247, 15.332], [5.763, 2.566, 23.6], [2.37, 9.062, 20.014], [2.274, 7.821, 23.579], [4.033, 7.77, 21.627], [0.51, 1.269, 23.215], [2.139, 3.456, 19.899], [4.024, 6.523, 23.215], [1.671, 5.17, 15.023], [9.27, 7.818, 23.593], [4.612, 3.265, 17.694], [2.27, 5.381, 23.639], [2.258, 2.568, 23.582], [5.769, 9.183, 22.111], [0.685, 7.453, 19.522], [9.266, 0.123, 23.64], [4.019, -0.202, 21.821], [5.774, 7.819, 23.59], [7.462, 2.489, 19.548], [5.172, 1.476, 16.984], [5.769, 3.932, 22.123], [0.962, 0.827, 18.57], [2.551, 10.103, 18.227], [3.794, 5.66, 16.233], [8.634, 2.485, 16.451], [5.76, 0.123, 23.638], [2.204, 8.521, 14.993], [6.519, 1.199, 18.406], [7.513, 1.269, 23.223], [9.259, 3.804, 20.021], [9.265, 9.182, 22.114], [9.208, 0.628, 16.617], [9.272, 5.376, 23.644], [4.023, 2.519, 21.634], [0.44, 6.147, 17.916], [4.021, 5.045, 21.831], [8.622, 7.632, 15.878], [9.108, 6.526, 19.69], [5.775, 3.586, 20.066], [7.67, 3.733, 17.962], [9.256, 2.566, 23.598], [7.511, 2.516, 21.638], [2.267, 9.187, 22.107], [9.278, 9.059, 20.009], [0.515, 5.044, 21.83], [4.149, 7.585, 19.472], [9.12, 1.295, 19.419], [0.336, 2.515, 19.432], [8.064, 6.045, 16.956], [0.756, 8.816, 17.946], [3.512, 8.343, 17.738], [3.972, 2.795, 19.543], [5.852, 6.579, 18.779], [0.513, 7.769, 21.63], [7.521, 6.523, 23.222], [9.283, 5.114, 18.308], [7.523, 7.767, 21.632], [1.988, 7.007, 16.507], [7.394, 8.999, 15.138], [8.375, 6.51, 14.205], [9.256, 3.369, 14.9], [8.283, 8.638, 17.736], [6.664, 2.462, 15.958], [5.872, 4.97, 17.068], [3.878, 0.961, 18.98], [10.108, 5.165, 14.376], [0.416, 9.621, 12.428], [3.414, 10.135, 14.597], [4.468, 8.947, 11.722], [3.394, 0.44, 16.558], [0.978, 7.901, 13.361], [6.578, 5.942, 13.399], [5.617, 2.886, 14.058], [3.757, 5.182, 13.431], [6.034, 4.868, 15.003], [7.127, -0.099, 12.952], [5.087, 8.92, 13.858]]}, "run_times": ["melt and quench of 2 cells with the learned potential PET-MAD, 64 runs (164 atoms): 2,050 to 5,884 s each on 4 vCPUs (AMD EPYC, Intel Xeon).", "r²SCAN relaxation in VASP, 128 runs (164 atoms): 921 to 14,231 s each on 16 vCPUs (AMD EPYC, Intel Xeon).", "HSE06 single point in VASP, 4 runs (164 atoms): 1,206 to 1,840 s each on 16 vCPUs (AMD EPYC)."]}